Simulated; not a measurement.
{"material": "amorphous Ge₃₈Sb₂₇Se₃₅", "family": "selector and phase-change alloys", "design": {"base": "Ge", "second": "Sb", "second_percent": 27, "third": "Se", "third_percent": 35, "fourth": null, "fourth_percent": 0}, "nominal_atomic_percent": {"Ge": 38.0, "Sb": 27.0, "Se": 35.0}, "method": "A learned potential (a NEP) cooled 6 melts of about 100 atoms (starting temperature 1200 K) at 0.7 K/ps, under 0.3 GPa, and another, PET-MAD, annealed them. r²SCAN+rVV10 then relaxed each glass's atoms and volume at 0 K. The melts were cooled under a load, which was chosen to bring six trial glasses near their measured densities. So fast a quench leaves more disorder than a real glass has, and the composition may really crystallise or unmix. The cells were relaxed in r²SCAN+rVV10 at one k-point, without spin, first by VASP and then more tightly by our DFT code, which moved a cell's atoms by up to 0.69 Å. The density, the neighbours, the spectrum and HSE06's levels are our DFT code's, of the cells as it left them. The moduli, the formation energy and any dielectric constant are VASP's, of the cells as VASP had left them. A cell counts as relaxed if no force is over 0.15 eV/Å. A learned potential proposes how the ions follow a strain or a field, and directions in which it slides are pinned. That can leave one cell's modulus a fifth too high. The moduli are Voigt's averages, an upper bound. Neighbours are counted within 0.4 Å of the sum of their covalent radii but not across four-membered rings, and their means are over the atoms. The mean bond length averages each kind of bond's median. The formation energy is from the elements' crystals and molecules, whose runs had their own cutoff and k-meshes, with no correction. The electrons' responses are plain r²SCAN's. The spectrum is our DFT code's, of independent electrons on a 2×2×2 mesh, with the empty bands raised by HSE06's shift. Tauc's line is fitted where α is 100,000 to 400,000 per cm. The index is at 1550 nm, from that spectrum alone. The index leaves out the defects' absorption, below the Tauc gap or under 0.25 eV in r²SCAN. A nearly gapless cell's index can be a fifth from the others'. In plain r²SCAN the mean gap of the cells is 0.44 eV at Γ, but 0.20 eV on the spectrum's mesh, so a gap at Γ can overstate a cell's band gap.", "check_against_measurements": {"summary": "Against measurements on chalcogenide films and glasses, this method's mean error, and its root-mean-square error in a change, were: density 3% low and 4% (32 cases, and 1 with no value); Young's modulus 14% low and 20% (32 cases); index 7% high and 11% (18 cases); dielectric constant κ 4% high and 24% (8 cases, and 2 with no value); Tauc gap 22% low and 29% (27 cases). Over amorphous materials of all sorts, they were 1% high and 2% for 50 bond lengths, and 1% high and 13% for 53 coordination numbers. Between like materials the Tauc gap did no better than predicting no change. There were too few cases to judge dielectric constant κ. No formation energy or thermal conductivity was compared. The check didn't have our DFT code's relaxation, spectra and levels, so the errors with those are untested.", "properties": {"density": {"bar": "met", "least_change_taken_as_resolved": "10%"}, "Young's modulus": {"bar": "missed, with an error in a change of 20%, against a bar of 13% and 44% for predicting no change", "least_change_taken_as_resolved": "22%"}, "refractive index": {"bar": "missed, with an error in a change of 11%, against a bar of 3.5% and 22% for predicting no change", "least_change_taken_as_resolved": "13%"}, "mean bond length": {"bar": "missed, with an error in a change of 2.7% among films, against a bar of 2% and 22% for predicting no change", "least_change_taken_as_resolved": "4%"}, "mean coordination number": {"bar": "missed, with an error in a change of 13% (15% among films), against a bar of 10% and 69% for predicting no change", "least_change_taken_as_resolved": "17%"}}, "failed": {"Tauc gap, between like materials": "an error in a change of 29%, against a bar of 9% and 24% for predicting no change"}}, "density_g_per_cm3": {"mean": 5.256, "standard_error": 0.03, "cells": 6}, "youngs_modulus_gpa": null, "refractive_index": {"mean": 4.394, "standard_error": 0.072, "cells": 6}, "tauc_gap_ev": {"mean": 0.561, "standard_error": 0.055, "cells": 6}, "mean_coordination": {"mean": 3.1, "standard_error": 0.012, "cells": 6}, "mean_bond_length_angstrom": {"mean": 2.582, "standard_error": 0.003, "cells": 6}, "formation_energy_ev_per_atom": {"mean": -0.029, "standard_error": 0.002, "cells": 6}, "reuss_lower_bound_on_youngs_modulus_gpa": null, "neighbours": {"Ge": {"Ge": {"number": 1.263, "median_distance_angstrom": 2.496}, "Sb": {"number": 0.934, "median_distance_angstrom": 2.694}, "Se": {"number": 1.588, "median_distance_angstrom": 2.438}}, "Sb": {"Ge": {"number": 1.315, "median_distance_angstrom": 2.694}, "Sb": {"number": 1.198, "median_distance_angstrom": 2.915}, "Se": {"number": 0.704, "median_distance_angstrom": 2.658}}, "Se": {"Ge": {"number": 1.724, "median_distance_angstrom": 2.438}, "Sb": {"number": 0.543, "median_distance_angstrom": 2.658}}}, "spectrum": {"note": "Near and below the gap it includes the defect states that so fast a quench leaves. There one cell's transition can dominate, and so coarse a mesh can exaggerate it. Points that those lowest transitions dominate are left out.", "photon_energy_ev": [0.1, 1.1, 1.6, 2.1, 2.6, 3.1, 3.6], "epsilon_2": [0.0, 6.827, 10.43, 13.164, 14.778, 15.393, 14.86]}, "each_cells_hse06_gap_between_levels_at_gamma_ev": [0.587, 0.433, 0.462, 0.87, 0.914, 0.564], "hse06_shift_of_the_spectrum_ev": 0.27, "each_cells_refractive_index": [4.272, 4.459, 4.684, 4.227, 4.25, 4.512], "notes_on_the_results": {"why_null": "Values of youngs_modulus_gpa and reuss_lower_bound_on_youngs_modulus_gpa that aren't known to be sound are left out.", "remarks": ["Cell 1 gave no response to a field. The electrons didn't reach self-consistency.", "Cell 2 gave no response to a field. As VASP had left it, its gap in r²SCAN is under 0.25 eV, which is too narrow for a finite field.", "Cell 3 gave no response to a field. As VASP had left it, its gap in r²SCAN is under 0.25 eV, which is too narrow for a finite field.", "HSE06's highest filled and lowest empty levels at Γ may be a defect's.", "HSE06's shift is how much further apart it puts the six levels on each side of the gap, on average, than r²SCAN does.", "Tauc's line is fitted to the cells' mean r²SCAN spectrum of independent electrons, raised by HSE06's shift, where α is 100,000 to 400,000 cm⁻¹.", "The cells that have a spectrum have a mean density of 5.256 g/cm³.", "These cells' mean spectrum absorbs at the index's wavelength (α is about 40,000 cm⁻¹), so that figure is the real part."]}, "run_times": ["melt and quench on a learned NEP in LAMMPS, and an anneal on PET-MAD-S 1.6, 6 runs (97 to 103 atoms): 884 to 1,270 s each on 4 vCPUs (AMD EPYC).", "r²SCAN+rVV10 relaxation in our DFT code, 6 runs (97 to 103 atoms): 82 to 169 s each on 8 vCPUs (AMD EPYC).", "r²SCAN optical spectrum and HSE06 levels in our DFT code, 6 runs (97 to 103 atoms): 99 to 353 s each on 16 vCPUs (AMD EPYC, Intel Xeon)."]}